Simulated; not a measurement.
{"step": "Ni(EtCp)2* → Ni(EtCp)* + (EtCp)*", "covered_by": "H*, 4 in the cell, or 2.6 a nm²", "abbreviations": {"EtCp": "ethylcyclopentadienyl, C7H9"}, "face": "NiSi(111)", "about": "Part of a network of reactions for the thermal atomic layer deposition of NiSi on itself. The slab was cut from the crystal at rev-vdW-DF2's lattice (a = 5.156, b = 3.364, c = 5.600 Å), and is 8.2 Å thick, with its lowest 57% of atoms held and Ni and Si outermost. In rev-vdW-DF2 it had the lowest surface energy, by only 1 to 3%, of 39 endings of 9 low-index faces that aren't polar, each in its smallest cell, at chemical potentials midway between those of the film's equilibria with its two neighbouring solids. In rev-vdW-DF2's tests of this slab with Cl, CO and an adatom, a finer k-mesh than the energies' moved an energy of adsorption by up to 0.01 eV (0.8%), a wider cell (where the site was the same) by 0.009 eV (0.7%), and more held layers by 0.03 eV (2.3%), where the percentages are of those energies' mean size.", "method": "Plane-wave PAW DFT in our DFT code. rev-vdW-DF2 made the structures and vibrations, from starts that learned potentials proposed, and r²SCAN+rVV10, optB88-vdW and RPBE are single points on those structures. optB88-vdW is close kin to rev-vdW-DF2, so their agreement shows little. RPBE has no dispersion, so it binds large fragments too weakly, to the slab and to each other. A star marks what is adsorbed. Energies are electronic, with no zero-point energy unless they say so. PET-MAD ran with D3 dispersion. The slab is Ni56Si64, with its lowest 68 atoms held, in a cell of 1.54 nm² by 27.5 Å, with a dipole correction. Its k-mesh is 2×2 shifted for structures and 3×3 shifted for energies, which are extrapolated from a Gaussian smearing of 0.2 eV. Each energy had a search for lower electronic states. rev-vdW-DF2's also tested for a magnet, and the other methods have spin only where it found one. In a bond or a structure the slab's atoms are marked (s) and the layer's (l), and z is from the slab's highest atom under the layer alone. Atoms count as bonded within 1.22 times the sum of their covalent radii plus 0.1 Å, and hollows of different stacking aren't told apart. Wavenumbers are with the slab held still, so by the reduced mass the stretch of a bond to one of its atoms is too low, by up to about half where that atom is much the lighter. The layer is held still too, so the stretch of a heavy atom's bond to one of its light atoms can be several times too low. The layer's copies are spectators, and whatever the equation names is added to them. Every structure has that same count, which stay whole on the slab but are arranged anew, and its energy is taken against the layer alone, as its own search arranged it, which needn't be the lowest way. What is added can squeeze the spectators into the rest of a small cell, which can cost more than on a wide face at this coverage. Only a metal atom that is added, bare or in a complex, may bond to spectators, and not if one of its ligands is their like. Any other bond to one counts as another species, and so as another step. Whether such a layer would form, or last at a process's temperature, isn't tested here. Each reactant and product is at its lowest found, in a cell of its own with the whole layer. But Ni(EtCp)2* was sought by landing the free molecule, so a lower form may lie behind a barrier. A path may pass through such a form, and the values still count from the given one.", "the_layer_alone_in_rev-vdW-DF2": {"copies_by_their_bonds": {"H to 1 Si": 4}}, "search": "The learned potential PET-MAD began 32 scans, tried tops in 128 further arrangements of the spectators, and refined the lowest. DFT tried 2 of its lowest paths, and a lower one may exist. Moves between sites, of the spectators too, are taken to be faster than the step.", "known_errors": ["Against 15 barriers of small molecules on Ru, Rh, Ir and NiAl, derived from measurements (three are those of functionals that match molecular beams, one of them RPBE), the mean absolute error was 0.41 eV (46% of the mean size) in rev-vdW-DF2, 0.50 (55%) in r²SCAN+rVV10, 0.35 (39%) in optB88-vdW and 0.16 (18%) in RPBE. On average rev-vdW-DF2 put the 7 from the gas 0.56 eV (77%) too low, the 5 splittings on the surface 0.29 eV (31%) too low and the 3 recombinations 0.28 eV (22%) too high. In rev-vdW-DF2, 29 differences between them of over 0.2 eV (0.87 on average) were 58% off, and 86% had the right sign. So rev-vdW-DF2 missed our pass mark (0.2 eV and 25%, with differences under 50% off and 85% right in sign). RPBE met it. Trends between faces are barely tested. No measured case had a halogen, a precursor or a large ligand, or was on Mo or a silicide.", "In all 26 whole reactions that were checked against tabulated enthalpies (of metal halides, carbonyls and RuO₄), all four methods put the way from the gaseous precursor to the film too far uphill, by a mean 1.6 to 1.9 eV a molecule (47% to 57% of the mean size). Their spread doesn't show this error, and how it's shared among the steps is unknown.", "That check is of clean faces. Among spectators only two values were checked, water's binding among O on Ru and CO's barrier to burning among O on Rh (with 0.44 of a layer, against the measured 0.5), and the mean absolute error was 0.18 eV (20% of the mean size) in rev-vdW-DF2, 0.33 (37%) in r²SCAN+rVV10, 0.18 (21%) in optB88-vdW and 0.27 (30%) in RPBE. These are too few for a pass.", "A lower arrangement may exist. A fragment that is no step's reactant has seldom had such a start.", "Of 161 random states and tops on covered faces, a search twice as long from another seed found one lower by over 0.1 eV for 29 (18%), by 1.12 eV at most, and only a higher one for 25. It found one for 1 of the 2 that had none.", "In 14 random cases with no spin in the narrower cells, VASP's r²SCAN+rVV10 gave the saddles' heights over their two ends within 0.008 eV of this program's on average (1.0% of their mean size), and 0.04 eV at worst."], "outcome": "The top is a saddle that was converged on DFT's forces, with a negative curvature along its mode. DFT relaxations from its two sides gave the structures before and after it. Those could stop at 0.05 eV/Å, so either may be a shelf and no true minimum. It's the highest point of a path of several stages, not all of which DFT followed.", "top_above_the_reactants_eV": {"covered": {"r²SCAN+rVV10": 1.21, "optB88-vdW": 1.35, "RPBE": 1.67}}, "top_above_the_free_molecule_eV": {"covered": {"r²SCAN+rVV10": -0.4, "optB88-vdW": -0.52, "RPBE": 1.49, "signs": "differ, but only by RPBE's"}}, "rates": {"about": "By transition-state theory, at kT/h over the highest in free energy of the top and the two sides, with no tunnelling, diffusion or count of equivalent paths. Where two fragments meet, a constant is per site, and is to be multiplied by both coverages. The adsorbate's atoms vibrate harmonically on a rigid slab, with imaginary modes and those under 50 cm⁻¹ raised to that, which understates the entropy of what is loosely bound. They leave out the layer's own vibrations and the entropy of its arrangements. The products apart have no energy here, so no rise to them is counted.", "°C": [200, 300, 400], "forward": {"rev-vdW-DF2_zero_point_change_to_the_top_eV": -0.09, "rev-vdW-DF2_prefactor_over_the_top_at_300_°C_per_s": "6.2e+12", "log10_rate_constant_per_s": {"rev-vdW-DF2": [-1.3, 1.2, 3.0], "r²SCAN+rVV10": [0.7, 2.9, 4.4], "optB88-vdW": [-0.7, 1.7, 3.4], "RPBE": [-4.1, -1.1, 1.0], "range": [4.8, 4.0, 3.4], "range_without_RPBE": [2.0, 1.7, 1.4]}}, "from_the_gas": {"about": "Of an ideal gas that is trapped at every collision, and then either leaves or takes this step, on 15 sites a nm². It assumes a free way to where the path begins, which may be a ready hole in the layer, so the real chance may be orders of magnitude lower.", "collisions_per_site_and_s_at_10_Pa": [5200.0, 4700.0, 4300.0], "log10_chance_per_collision_if_the_way_in_is_free": {"rev-vdW-DF2": [-3.4, -4.1, -4.5], "r²SCAN+rVV10": [-3.2, -3.9, -4.4], "optB88-vdW": [-2.0, -2.9, -3.5], "RPBE": [-23.3, -20.6, -18.6], "range": [21.3, 17.7, 15.1], "range_without_RPBE": [1.4, 1.2, 1.0]}}}, "in_rev-vdW-DF2": {"apart": {"Ni(EtCp)2*": "C to 1 Si (×2)"}, "along_the_path": {"before": {"eV_against_the_top_on_the_structures_mesh": -1.34, "parting_Ni1–C25_Å": 1.99, "bonded": "C to 1 Si (×3)"}, "top": {"eV_against_the_top_on_the_structures_mesh": 0.0, "parting_Ni1–C25_Å": 2.92, "bonded": "C to 1 Si (×3)"}, "after": {"eV_against_the_top_on_the_structures_mesh": -2.59, "parting_Ni1–C25_Å": 4.73, "bonded": "Ni to 2 Ni and 1 Si; C to 1 Si (×3); Ni to a spectator's H"}}, "at_the_top": {"bonds_to_the_slab_Å": {"C28–Si(s)": [1.96], "C30–Si(s)": [1.94], "C32–Si(s)": [1.95]}, "own_bonds_Å": {"C2–C6": 1.53, "Ni1–C9": 2.15, "C6–C9": 1.5, "Ni1–C10": 2.14, "C9–C10": 1.44, "Ni1–C12": 2.11, "C10–C12": 1.43, "Ni1–C14": 2.07, "C12–C14": 1.44, "Ni1–C16": 2.11, "C9–C16": 1.43, "C14–C16": 1.43, "C18–C22": 1.53, "C22–C25": 1.5, "C25–C26": 1.36, "C26–C28": 1.5, "C28–C30": 1.55, "C25–C32": 1.51, "C30–C32": 1.55, "Ni1–H33": 1.63, "C32–H33": 1.16}, "bader_charge_e": -1.51, "bader_charges_e": {"Ni1": 0.55, "C2": 0.03, "C6": 0.07, "C9": -0.08, "C10": -0.12, "C12": -0.11, "C14": -0.12, "C16": -0.11, "C18": 0.03, "C22": 0.04, "C25": -0.05, "C26": -0.06, "C28": -0.56, "C30": -0.57, "C32": -0.62}, "work_function_eV": {"the_layer_alone": 4.91, "with_it": 4.16}, "moment_of_the_cell_μB": 1.28, "wavenumbers_cm-1": "72i 33 53 60 61 71 75 79 88 136 146 171 182 209 229 238 253 265 287 315 342 389 412 449 468 538 554 603 618 627 630 692 735 750 754 759 777 792 815 819 846 857 871 906 927 965 967 1005 1006 1007 1022 1030 1041 1047 1052 1054 1070 1131 1163 1189 1212 1217 1230 1235 1246 1281 1320 1326 1338 1359 1361 1386 1397 1418 1437 1442 1446 1449 1453 1471 1559 2264 2857 2868 2893 2928 2936 2938 2943 2963 2997 3000 3010 3011 3100 3121 3127 3137 3145", "to_the_nearest_spectators_Å": ["H5–H(l) 2.42", "Ni1–H(l) 2.67", "H29–H(l) 3.29"]}}, "notes": ["The clean face's top is no saddle."], "doubts": ["The barrier to getting through the layer from the gas has no estimate here, and may be what limits this step."], "run_times": ["a search for a fragment's layers with the learned potential PET-MAD (157 atoms): 5,716 s on 16 vCPUs (Intel Xeon).", "anneals by molecular dynamics, and relaxations with a learned potential, and not DFT (124 atoms): 100 s on one shared H100.", "relaxations with a learned potential, and not DFT (124 atoms): 1 s on one shared H100.", "rev-vdW-DF2 relaxation of a slab in our DFT code, 4 runs (124 atoms): 77 to 171 s each on 16 vCPUs (AMD EPYC, Intel Xeon).", "rev-vdW-DF2 single point on a slab in our DFT code, with a search for lower electronic states, 3 runs (124 atoms): 57 to 465 s each on 16 vCPUs (AMD EPYC, Intel Xeon).", "a search for a fragment's poses with the learned potential PET-MAD (153 atoms): 2,976 s on 16 vCPUs (AMD EPYC).", "a search for a step's saddles with the learned potential PET-MAD, 2 runs (153 to 157 atoms): 4,060 to 5,353 s each on 16 vCPUs (AMD EPYC).", "a search for a fragment's poses among spectators with the learned potential PET-MAD (157 atoms): 983 s on 16 vCPUs (AMD EPYC).", "rev-vdW-DF2 search for a saddle and its ends in our DFT code, with the learned potential PET-MAD choosing the steps (157 atoms): 10,930 s on 16 vCPUs (Intel Xeon).", "r²SCAN+rVV10 single point on a slab in our DFT code, with a search for lower electronic states (124 atoms): 301 s on 16 vCPUs (Intel Xeon).", "optB88-vdW single point on a slab in our DFT code, with a search for lower electronic states (124 atoms): 85 s on 16 vCPUs (AMD EPYC).", "RPBE single point on a slab in our DFT code, with a search for lower electronic states (124 atoms): 105 s on 16 vCPUs (Intel Xeon).", "rev-vdW-DF2 single point on a slab in our DFT code, with a search for lower electronic states (157 atoms): 359 s on 32 vCPUs (AMD EPYC).", "r²SCAN+rVV10 single point on a slab in our DFT code, with a search for lower electronic states (157 atoms): 425 s on 32 vCPUs (AMD EPYC).", "optB88-vdW single point on a slab in our DFT code, with a search for lower electronic states (157 atoms): 318 s on 32 vCPUs (AMD EPYC).", "RPBE single point on a slab in our DFT code, with a search for lower electronic states (157 atoms): 220 s on 32 vCPUs (AMD EPYC).", "rev-vdW-DF2 force constants of an adsorbate by finite differences in our DFT code, 6 runs (157 atoms): 1,353 to 7,743 s each on 16 vCPUs (AMD EPYC, Intel Xeon)."]}